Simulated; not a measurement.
{"material": "amorphous Sn₅₈In₄₂ oxide", "nominal_atomic_percent": {"In": 15.05, "O": 64.16, "Sn": 20.79}, "how_its_cells_were_made": "The learned potential PET-MAD-S 1.6 cooled 6 melts of about 101 atoms (starting temperature 3300 to 4000 K) at 73 to 250 K/ps, with its pressure corrected to DFT's, to 45% of their starting temperature, and then to 300 K in a few ps. VASP, in r²SCAN+rVV10 without spin, then relaxed each glass's atoms and volume at 0 K. Springs kept the hot anions from pairing. So fast a quench leaves more disorder than a real glass has, and the composition may really crystallise or unmix.", "cells": 6, "density": {"method": "The volume that VASP's r²SCAN+rVV10 gave after the learned potential's quench.", "known_error": "It was 4% from the measured density (root mean square) in 45 oxide glasses and dense films.", "g_per_cm3": 6.63}, "thermal_conductivity": {"method": "Calculated by the harmonic theory of Allen and Feldman, in r²SCAN+rVV10 without spin, by our plane-wave PAW DFT code. That relaxed each cell's atoms again at its volume, to 0.003 eV/Å, and found its force constants by perturbation theory, at 500 eV and Γ. They were interpolated to 4×4×4 wavevectors, with the long-ranged forces of the Born charges. A mode's diffusivity sums its couplings to the others by the heat flux, and we gave that sum's delta function a Gaussian's standard deviation of 0.99 to 1.1 meV, which is four spacings of the lower half of the modes. The modes have Bose–Einstein statistics, and the structure is frozen at every temperature. Anharmonicity, the long free paths of sound waves, any electrons' heat and a film's interfaces are left out.", "known_error": "It usually reads low, and it failed its check on films. For about 55 bulk oxide glasses at room temperature, it gave a median 0.8 of the measured value, and 0.65 to 1.1 for eight in ten. About a quarter of those were measured as diffusivities, which we multiplied by our own heat capacities. For 19 oxide and nitride films the median was 0.8 too, but that range was 0.5 to 1.6, and it predicted the changes between one laboratory's films no better than assuming none. In–Zn and In–Ga–Zn oxides read 0.45 to 0.75, and no oxide of Hf or Zr could be checked. Other temperatures are nearly unchecked, and the cold values can be much lower still, as Si₃N₄'s was at 100 K.", "numerical_tests": "In tests on three to fourteen oxide cells each, other k-points, a higher cutoff or HSE06 moved the value at 300 K by under 2%. Twice the atoms moved Al₂O₃'s by 2%, and SiO₂'s by −1 ± 8%. VASP's force constants, with our own sum, agreed within 3% in two cells.", "at_300_k_w_per_m_k": 0.782, "its_standard_error_over_the_cells": 0.01, "by_cell_at_300_k_w_per_m_k": {"1": 0.768, "2": 0.761, "3": 0.764, "4": 0.788, "5": 0.774, "6": 0.839}, "thermal_diffusivity_at_300_k_mm2_per_s": 0.322, "by_temperature_w_per_m_k": {"100 K": 0.434, "150 K": 0.572, "200 K": 0.668, "250 K": 0.735, "300 K": 0.782, "400 K": 0.84, "500 K": 0.871, "600 K": 0.889}}, "minimum_thermal_conductivity": {"method": "Cahill and Pohl's formula, for comparison, with the speeds of sound from Voigt's averages of VASP's r²SCAN+rVV10 elastic constants. For those a learned potential proposed how the ions follow a strain.", "known_error": "For about 75 oxides and nitrides, the value at 300 K was a median 1.0 times the measured one, and 0.7 to 1.6 for eight in ten. Such cells' Young's moduli average about a fifth under the measured ones, so the speeds are probably a tenth low.", "longitudinal_and_transverse_speeds_km_per_s": [5.06, 2.58], "at_300_k_w_per_m_k": 0.92, "at_high_temperature_w_per_m_k": 1.0}, "thermodynamics": {"method": "Our harmonic sums over the same r²SCAN+rVV10 modes of our DFT code, at constant volume.", "known_error": "They weren't checked against measurements. They leave out anharmonicity, expansion, the glass transition and the configurational entropy.", "heat_capacity_j_per_g_k": {"100 K": 0.159, "150 K": 0.234, "200 K": 0.292, "250 K": 0.335, "300 K": 0.367, "400 K": 0.407, "500 K": 0.429, "600 K": 0.443}, "vibrational_entropy_at_300_k_j_per_k_and_mole_of_atoms": 20.8, "zero_point_energy_mev_per_atom": 65.4}, "vibrations": {"method": "Our sums over the same harmonic r²SCAN+rVV10 modes and Allen–Feldman diffusivities of our DFT code, with the cells pooled. A participation ratio is 1 where all atoms share a mode's energy equally.", "known_error": "They weren't checked against measurements. In four cells of various glasses, VASP's wavenumbers agreed within about 5 cm⁻¹ (root mean square). So small a cell describes the lowest band poorly, and overstates a localised mode's participation ratio.", "columns": ["per cent of the modes", "their mean diffusivity in mm²/s", "per cent of the conductivity at 300 K", "their mean participation ratio at Γ", "per cent of the infrared intensity at Γ, by the Born charges of every cell"], "by_wavenumber_per_cm": {"0 to 50": [1.8, 0.853, 6.1, 0.2, 0.2], "50 to 100": [8.3, 0.505, 16.7, 0.28, 1.1], "100 to 150": [11.0, 0.431, 18.6, 0.31, 2.1], "150 to 200": [9.7, 0.389, 14.4, 0.37, 4.3], "200 to 250": [9.3, 0.305, 10.5, 0.38, 6.0], "250 to 300": [7.7, 0.224, 6.1, 0.36, 8.7], "300 to 350": [5.9, 0.194, 3.8, 0.27, 9.2], "350 to 400": [5.8, 0.199, 3.6, 0.24, 10.0], "400 to 450": [6.3, 0.23, 4.2, 0.25, 13.0], "450 to 500": [6.5, 0.273, 4.8, 0.27, 13.4], "500 to 550": [6.3, 0.271, 4.2, 0.26, 10.2], "550 to 600": [5.6, 0.235, 2.9, 0.24, 7.4], "600 to 650": [5.5, 0.208, 2.3, 0.21, 6.2], "650 to 700": [4.7, 0.159, 1.4, 0.16, 3.8], "700 to 750": [3.3, 0.084, 0.5, 0.09, 2.3], "750 to 800": [1.8, 0.038, 0.1, 0.05, 1.5], "800 to 850": [0.5, 0.022, 0.0, 0.02, 0.6]}}, "dielectric_response": {"method": "Perturbation theory in r²SCAN+rVV10 by our DFT code, on a shifted 2×2×2 mesh, with the ions' part from the harmonic modes at Γ. One soft mode can dominate that part in a cell, so these are medians over every cell.", "known_error": "These weren't themselves checked against measurements. In 356 oxide cells both constants were a median 2% above those of a method in VASP, whose static constant erred by about 25% against measured oxides. That one was 1.6 to 1.8 times too high for five of nine films with much La or Zr, and only 0.4 to 0.6 of the four highest measured constants, those of Nb₂O₅, SrTa₂O₆, LaLuO₃ and a bismuth borate.", "electronic_dielectric_constant": 4.36, "static_dielectric_constant": 14.9, "mean_born_charges_e": {"In": 3.34, "O": -2.1, "Sn": 4.05}}, "notes_on_the_results": {"remarks": ["2 of the 6 melts showed Bragg peaks at first, and ended amorphous only when cooled again, faster."]}, "run_times": ["r²SCAN+rVV10 relaxation, perturbation theory with a field and Allen–Feldman sums in our DFT code, 6 runs (98 to 103 atoms): 541 to 791 s each on 16 vCPUs (AMD EPYC)."]}